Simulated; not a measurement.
{"formula": "NaLiBa2H6", "space_group": "Fm-3m", "property": "effective masses", "method": {"name": "r²SCAN without spin–orbit coupling or phonons, as the bare bands' conductivity masses, averaged over each edge's carriers at 300 K", "program": "The DFT code and BoltzTraP2 26.3.1", "known_error": "In our tests against HSE06 with spin–orbit coupling, r²SCAN's mean masses were 8% off for the electrons of 12 semiconductors and 13% off for the holes of nine, which were mostly too light."}, "notes": ["The distance to the next band is the least at one k-point, among the states within 0.1 eV of the edge.", "The remaining notes are on the crystal's structure and ground state.", "The gap in r²SCAN is typically 20 to 30% too narrow, by our tests."], "values": {"electron_mass_mₑ": 0.44, "electron_density_of_states_mass_mₑ": 0.9, "effective_density_of_conduction_states_at_300_K_per_cm3": 2.1e+19, "conduction_bottom_at": "X", "distance_to_the_next_conduction_band_eV": 0.34, "hole_mass_mₑ": 0.57, "hole_density_of_states_mass_mₑ": 1.2, "effective_density_of_valence_states_at_300_K_per_cm3": 3.1e+19, "valence_top_at": "X", "distance_to_the_next_valence_band_eV": 1.12}, "structure": {"cell": {"a": 8.222}, "sites": [["Na", "4a", 0, 0, 0], ["Li", "4b", 0.5, 0.5, 0.5], ["Ba", "8c", 0.25, 0.25, 0.25], ["H", "24e", 0.2621, 0, 0]], "relaxed_in": "r²SCAN", "starting_structure": "a calculated one from the Open Quantum Materials Database"}, "ground_state": {"method": "r²SCAN", "program": "dft", "energy_above_hull_meV_per_atom": 13, "magnetic_order": "none"}, "run_times": {"this_property": ["r²SCAN single point with band energies, 4 runs (10 atoms, 4×4×4 k-mesh): from 6 s (bands at 20 k-points) to 9 s (bands at 58 k-points) on 4 vCPUs (Intel Xeon), summing to 32 s.", "r²SCAN single point with band energies, 2 runs (10 atoms, 4×4×4 k-mesh, bands at 320 k-points): 5 s each on 16 vCPUs (Intel Xeon).", "BoltzTraP2, band interpolation and Boltzmann transport (10 atoms, 3 bands, 162 irreducible k-points): 12 s on 4 vCPUs (AMD EPYC).", "Together these used 5.6 vCPU-minutes."]}}